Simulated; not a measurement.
{"formula": "K3LiZn2F9", "space_group": "P-3m1", "property": "plasma frequency and Fermi velocity", "method": {"name": "r²SCAN", "program": "The DFT code and BoltzTraP2 26.3.1", "known_error": "In our tests on 28 metals, its plasma frequencies missed the measured ones by 13% in the median and were mostly too high, most of all in the magnets Fe and FeSn, at 1.7 and 2.6 times the measured."}, "notes": ["BoltzTraP2 interpolated the bands from 336 irreducible k-points. The sums over the Fermi surface are at 300 K, without spin–orbit coupling. The plasma frequency is Drude's, unscreened. All electrons are taken to have one mean free path λ, which isn't calculated. Correlations that make electrons heavier are left out.", "These are the figures of the magnetic order that is given, and can change much with that order.", "The remaining notes are on the crystal's structure and ground state.", "Without a U, r²SCAN can turn an insulating oxide or halide with moments into a metal.", "r²SCAN can give a metal moments that are too large, or that the real one lacks, and can choose the wrong order."], "caution": "The crystal's structure or ground state is in some doubt; see the notes after the results.", "structure": {"cell": {"a": 5.632, "c": 6.935}, "sites": [["K", "1a", 0, 0, 0], ["K", "2d", "1/3", "2/3", 0.3461], ["Li", "1b", 0, 0, 0.5], ["Zn", "2d", "1/3", "2/3", 0.8289], ["F", "3e", 0.5, 0, 0], ["F", "6i", 0.1681, 0.8319, 0.6741]], "relaxed_in": "r²SCAN", "starting_structure": "a calculated one from the Alexandria database"}, "values": {"plasma_frequency_eV": 0.93, "rms_fermi_velocity_1e5_m_per_s": 1.55, "resistivity_times_mean_free_path_1e-16_ohm_m2": 92.9, "lowest_plasma_frequency_eV": 0.57, "highest_plasma_frequency_eV": 1.06, "resistivity_times_mean_free_path_along_best_axis_1e-16_ohm_m2": 72.1, "resistivity_times_mean_free_path_along_worst_axis_1e-16_ohm_m2": 218, "spin_polarisation_of_current_percent": -100}, "ground_state": {"method": "r²SCAN", "program": "dft", "energy_above_hull_meV_per_atom": 0, "magnetic_order": "ferromagnetic", "kind_of_order_is_decided_in_this_method": false}, "notes_on_the_results": {"notes": ["The plasma frequency is 1.06 eV in the ab plane and 0.57 along c, with a root mean square of 0.93.", "The resistivity times λ is 72.1 × 10⁻¹⁶ Ω m² in the ab plane and 218 along c, with a harmonic mean of 92.9.", "The mean plasma frequency is 0.00 eV for the majority spin and 0.93 eV for the minority spin, which add in squares. In these sums the two spins have 0.00 and 0.17 states per eV and atom. With one relaxation time, the current's spin polarisation is 100%, in favour of the minority spin.", "The remaining notes are on the crystal's structure and ground state.", "The magnetic order is undecided, since the lowest states are too close to rank with confidence.", "The Zn ions lie on a symmetry axis and, by a rough count from the net moment, may have their d level partly filled, and no run started from a Jahn–Teller distortion that alternates from ion to ion. So r²SCAN could have missed a gap that needs such a distortion, or an order of the orbitals or charges.", "The ground state's Fermi level lies about 0.2 eV below a gap of about 6.2 eV, with 1 hole between them for every 15 atoms."]}, "run_times": {"this_property": ["r²SCAN single point with band energies, 5 runs (15 atoms, 486 k-points, spin-polarised): from 13 s (bands at 336 k-points) to 33 s (bands at 55 k-points) on 16 vCPUs, summing to 1.9 min.", "BoltzTraP2, band interpolation and Boltzmann transport, 3 runs (15 atoms, 6 bands): from 2 s (55 irreducible k-points) to 3 s (336 irreducible k-points) on 4 vCPUs (Intel Xeon), summing to 8 s.", "Together these used 31 vCPU-minutes."]}}